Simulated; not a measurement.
{"step": "Al(iPr-amd)(CH3)* → Al(CH3)* + iPr-amd*", "abbreviations": {"iPr-amd": "N,N'-diisopropylacetamidinate, C8H17N2"}, "face": "CoAl(110)", "about": "Part of a network of reactions for the thermal atomic layer deposition of CoAl on itself. The slab was cut from the crystal at rev-vdW-DF2's lattice (a = 2.839 Å), and is 6.2 Å thick, with its lowest 50% of atoms held and Al and Co outermost. It's the face that NiAl and RhAl have lowest in rev-vdW-DF2, and its surface energy is 5% above that of CoAl's own lowest, (210), at the middle of the film's range of chemical potentials. In rev-vdW-DF2's tests of this slab with Cl, CO and an adatom, a finer k-mesh than the energies' moved an energy of adsorption by up to 0.02 eV (0.8%), a wider cell (where the site was the same) by 0.006 eV (0.3%), and more held layers by 0.04 eV (1.9%), where the percentages are of those energies' mean size. The clean slab has no moment in rev-vdW-DF2, but r²SCAN+rVV10 has a magnetic state that is 41 meV an atom lower, which isn't used.", "method": "Plane-wave PAW DFT in our DFT code. rev-vdW-DF2 made the structures and vibrations, from starts that learned potentials proposed, and r²SCAN+rVV10, optB88-vdW and RPBE are single points on those structures. optB88-vdW is close kin to rev-vdW-DF2, so their agreement shows little, and RPBE has no dispersion, so it binds large fragments too weakly. A star marks what is adsorbed. Each fragment is alone in its cell on a clean face, where a film that grows is crowded and rough. Energies are electronic, with no zero-point energy unless they say so. The slab is Al56Co56, with its lowest 56 atoms held, in a cell of 1.60 nm² by 25 Å, with a dipole correction. Its k-mesh is 2×2 shifted for structures and 2×2 shifted for energies, which are extrapolated from a Gaussian smearing of 0.2 eV. Each energy had a search for lower electronic states. rev-vdW-DF2's also tested for a magnet, and the other methods have spin only where it found one. Wavenumbers are with the slab held still, so by the reduced mass the stretch of a bond to one of its atoms is too low, by up to about half where that atom is much the lighter. Reactants and products are each at their lowest found, and apart, from runs that aren't among those timed here. Atoms count as bonded within 1.22 times the sum of their covalent radii plus 0.1 Å, and hollows of different stacking aren't told apart.", "search": "The learned potential PET-MAD began 32 scans, and refined the lowest, which it also tried at 24 other places. Another learned potential climbed from 32 copies of the lowest tops. DFT tried 2 of the lowest paths, and a lower one may exist. Moves between sites and conformers are taken to be faster than the step. One calculator jumped between all these structures, which is the likely cause of any warning on its trajectory's energy.", "known_errors": ["Against 15 barriers of small molecules on Ru, Rh, Ir and NiAl, derived from measurements (three are those of functionals that match molecular beams, one of them RPBE), the mean absolute error was 0.41 eV (46% of the mean size) in rev-vdW-DF2, 0.50 (55%) in r²SCAN+rVV10, 0.35 (39%) in optB88-vdW and 0.16 (18%) in RPBE. On average rev-vdW-DF2 put the 7 from the gas 0.56 eV (77%) too low, the 5 splittings on the surface 0.29 eV (31%) too low and the 3 recombinations 0.28 eV (22%) too high. In rev-vdW-DF2, 29 differences between them of over 0.2 eV (0.87 on average) were 58% off, and 86% had the right sign. So rev-vdW-DF2 missed our pass mark (0.2 eV and 25%, with differences under 50% off and 85% right in sign). RPBE met it. Trends between faces are barely tested. No measured case had a halogen, a precursor or a large ligand, or was on Mo or a silicide.", "In all 26 whole reactions that were checked against tabulated enthalpies (of metal halides, carbonyls and RuO₄), all four methods put the way from the gaseous precursor to the film too far uphill, by a mean 1.6 to 1.9 eV a molecule (47% to 57% of the mean size). Their spread doesn't show this error, and how it's shared among the steps is unknown.", "A random 162 steps were searched again on PET-MAD alone, about three times as hard and from another seed. In rev-vdW-DF2 its top was over 0.1 eV lower (about 14% of a typical barrier) in 24, and that much higher in 11. Only 10 of the lower ones were converged saddles that lead to the products, and those were at most 0.5 eV lower.", "As a test of the program alone, VASP made r²SCAN+rVV10 single points on the same structures for 1099 steps of smaller fragments without spin. Its barriers differed from our DFT code's by a mean 0.004 eV (0.6% of their mean size), and by at most 0.03."], "outcome": "The top is a saddle that was converged on DFT's forces, with a negative curvature along its mode. DFT relaxations from its two sides gave the structures before and after it. Those could stop at 0.05 eV/Å, so either may be a shelf and no true minimum.", "top_above_the_reactants_eV": {"rev-vdW-DF2": 0.45, "r²SCAN+rVV10": 0.31, "optB88-vdW": 0.62, "RPBE": 1.15, "range": "0.84 eV, 133% of their mean size (0.31 eV without RPBE)"}, "reaction_energy_eV": {"rev-vdW-DF2": -0.13, "r²SCAN+rVV10": -0.29, "optB88-vdW": 0.06, "RPBE": 0.44, "range": "0.73 eV, 317% of their mean size (0.35 eV without RPBE)", "signs": "differ"}, "rates": {"about": "By transition-state theory, at kT/h over the highest in free energy of the top and the two sides, with no tunnelling, diffusion or count of equivalent paths. Where two fragments meet, a constant is per site, and is to be multiplied by both coverages. The adsorbate's atoms vibrate harmonically on a rigid slab, with imaginary modes and those under 50 cm⁻¹ raised to that, which understates the entropy of what is loosely bound.", "°C": [200, 300, 400], "forward": {"rev-vdW-DF2_zero_point_change_to_the_top_eV": -0.03, "rev-vdW-DF2_prefactor_over_the_top_at_300_°C_per_s": "9.6e+10", "log10_rate_constant_per_s": {"rev-vdW-DF2": [6.6, 7.3, 7.9], "r²SCAN+rVV10": [8.0, 8.5, 8.9], "optB88-vdW": [4.7, 5.8, 6.5], "RPBE": [-0.9, 1.1, 2.6], "range": [8.9, 7.4, 6.3], "range_without_RPBE": [3.3, 2.7, 2.4]}}, "backward": {"rev-vdW-DF2_zero_point_change_to_the_top_eV": 0.0, "rev-vdW-DF2_prefactor_over_the_top_at_300_°C_per_s": "5.5e+11", "log10_rate_constant_per_s": {"rev-vdW-DF2": [5.7, 6.7, 7.5], "r²SCAN+rVV10": [5.3, 6.4, 7.2], "optB88-vdW": [5.8, 6.8, 7.5], "RPBE": [4.2, 5.5, 6.4], "range": [1.6, 1.3, 1.1], "range_without_RPBE": [0.5, 0.4, 0.3]}}}, "in_rev-vdW-DF2": {"apart": {"Al(iPr-amd)(CH3)*": "Al to 1 Al and 1 Co; N to 1 Al", "Al(CH3)*": "Al to 2 Al and 2 Co", "iPr-amd*": "C to 1 Co; N to 1 Al and 1 Co (×2)"}, "along_the_path": {"before": {"eV_against_the_top_on_the_structures_mesh": -0.03, "parting_Al1–N11_Å": 2.15, "bonded": "Al to 2 Al and 1 Co; C to 1 Co; N to 1 Co; N to 1 Al and 1 Co"}, "top": {"eV_against_the_top_on_the_structures_mesh": 0.0, "parting_Al1–N11_Å": 2.46, "bonded": "Al to 2 Al and 1 Co; C to 1 Co; N to 1 Co; H to 1 Co; N to 1 Al and 1 Co"}, "after": {"eV_against_the_top_on_the_structures_mesh": -0.43, "parting_Al1–N11_Å": 3.58, "bonded": "Al to 2 Al and 2 Co; C to 1 Co; N to 1 Al and 1 Co (×2); H to 1 Co"}}, "at_the_top": {"bonds_to_the_slab_Å": {"Al1–Co(s)": [2.27], "Al1–Al(s)": [2.66, 2.99], "C10–Co(s)": [2.06], "N11–Co(s)": [2.11], "H19–Co(s)": [1.83], "N22–Al(s)": [1.98], "N22–Co(s)": [2.03]}, "own_bonds_Å": {"Al1–C2": 1.97, "C6–C10": 1.52, "Al1–N11": 2.46, "C10–N11": 1.41, "N11–C12": 1.5, "C12–C14": 1.54, "C12–C18": 1.51, "C10–N22": 1.44, "N22–C23": 1.5, "C23–C25": 1.52, "C23–C29": 1.53}, "bader_charge_e": -0.16, "bader_charges_e": {"Al1": 1.76, "C2": -0.72, "C6": 0.01, "C10": 0.56, "N11": -1.13, "C12": 0.32, "C14": 0.02, "C18": 0.0, "N22": -1.25, "C23": 0.3, "C25": 0.02, "C29": 0.01}, "work_function_eV": {"clean": 5.01, "with_it": 3.96}, "d_band_centre_of_the_bonded_atoms_when_clean_eV": -0.72, "largest_move_of_a_slab_atom_Å": 0.31, "wavenumbers_cm-1": "59i 74 76 88 99 104 126 133 149 167 178 188 193 209 222 227 239 251 262 270 291 329 356 368 396 415 432 465 494 542 612 620 630 636 665 748 774 815 865 889 900 918 929 937 955 997 1064 1087 1095 1114 1128 1144 1169 1177 1205 1272 1281 1283 1326 1336 1345 1351 1354 1360 1367 1397 1400 1416 1416 1421 1429 1434 1442 1446 1451 1462 2596 2757 2925 2925 2927 2931 2939 2953 2964 2988 2991 2994 3002 3004 3018 3025 3028 3030 3037 3063", "structure_Å": "Al1 0.00 0.00 1.93; C2 0.00 -0.82 3.71; H3 0.69 -1.68 3.65; H4 -1.00 -1.23 3.96; H5 0.33 -0.18 4.54; C6 -1.05 4.52 2.81; H7 -0.53 5.43 2.48; H8 -2.12 4.72 2.78; H9 -0.76 4.34 3.86; C10 -0.63 3.36 1.91; N11 -1.27 2.11 1.99; C12 -2.46 2.08 2.91; H13 -3.02 3.02 2.79; C14 -2.05 1.93 4.38; H15 -2.94 2.09 5.01; H16 -1.67 0.92 4.58; H17 -1.30 2.66 4.69; C18 -3.43 0.96 2.58; H19 -4.01 1.15 1.63; H20 -2.95 -0.03 2.53; H21 -4.23 0.92 3.34; N22 0.76 3.35 1.53; C23 1.82 3.47 2.59; H24 2.75 3.24 2.03; C25 1.71 2.39 3.65; H26 2.53 2.49 4.38; H27 0.76 2.43 4.21; H28 1.81 1.39 3.20; C29 2.03 4.86 3.21; H30 1.99 5.64 2.44; H31 3.03 4.89 3.67; H32 1.29 5.09 4.00; Al(s) -1.50 0.54 -0.21; Al(s) 0.97 2.09 0.02; Co(s) 0.83 -0.29 -0.17; Co(s) -1.55 3.01 0.11; Co(s) -3.82 1.34 -0.18; Co(s) 0.77 4.58 -0.09"}}, "notes": ["Whatever has over nine atoms other than H is in a wider cell than the rest. Each energy is taken against its own cell's clean slab."], "run_times": ["a search for a fragment's poses with the learned potential PET-MAD (144 atoms): 2,003 s on 16 vCPUs (Intel Xeon).", "a search for a step's saddles with the learned potential PET-MAD (144 atoms): 1,015 s on 16 vCPUs (Intel Xeon).", "rev-vdW-DF2 search for a saddle and its ends in our DFT code, with the learned potential PET-MAD choosing the steps (144 atoms): 783 s on 16 vCPUs (AMD EPYC).", "rev-vdW-DF2 relaxation of a slab in our DFT code (112 atoms): 90 s on 16 vCPUs (AMD EPYC).", "rev-vdW-DF2 single point on a slab in our DFT code, with a search for lower electronic states, 3 runs (112 to 144 atoms): 39 to 1,426 s each on 16 vCPUs (AMD EPYC).", "r²SCAN+rVV10 single point on a slab in our DFT code, with a search for lower electronic states, 2 runs (112 to 144 atoms): 168 to 229 s each on 16 vCPUs (AMD EPYC).", "optB88-vdW single point on a slab in our DFT code, with a search for lower electronic states, 2 runs (112 to 144 atoms): 42 to 59 s each on 16 vCPUs (AMD EPYC).", "RPBE single point on a slab in our DFT code, with a search for lower electronic states, 2 runs (112 to 144 atoms): 35 to 37 s each on 16 vCPUs (AMD EPYC).", "searches for saddles and their ends with a learned potential, and not DFT (144 atoms): 18 s on one shared H100.", "rev-vdW-DF2 force constants of an adsorbate by finite differences in our DFT code, 6 runs (144 atoms): 804 to 2,590 s each on 16 vCPUs (AMD EPYC, Intel Xeon)."]}